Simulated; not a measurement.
{"formula": "LaInO3", "space_group": "Pnma", "property": "relaxed structure and ground state", "method": {"name": "r²SCAN", "program": "VASP 6.6.1", "in_general": "The crystal is relaxed with density functional theory in VASP, a plane-wave PAW code, using r²SCAN, a meta-GGA functional, with spin. DFT starts from a learned potential's guess (PET-MAD or PET-OMat) where that lies near the starting structure, and from the starting structure too where the guess goes far. A few collinear magnetic orders are tried wherever a moment survives, and the relaxation keeps the starting symmetry unless such an order lowers it. All this is at 0 K, for perfectly ordered crystals, without zero-point energy, spin–orbit coupling, a Hubbard U or long-range dispersion forces. VASP gives the energies, forces and stresses, and our own optimiser moves the atoms and the cell, with the stress corrected for the finite cutoff."}, "structure": {"cell": {"a": 5.949, "b": 8.25, "c": 5.733}, "sites": [["La", "4c", 0.0532, 0.25, 0.4846], ["In", "4a", 0, 0, 0], ["O", "4c", 0.4549, 0.25, 0.6132], ["O", "8d", 0.1982, 0.5599, 0.6959]], "relaxed_in": "r²SCAN", "starting_structure": "a measured one from the Crystallography Open Database", "before_relaxation": {"space_group": "Pnma", "cell": {"a": 5.94, "b": 8.216, "c": 5.723}, "sites": [["La", "4c", 0.0551, 0.25, 0.4831], ["In", "4a", 0, 0, 0], ["O", "4c", 0.471, 0.25, 0.615], ["O", "8d", 0.209, 0.5623, 0.692]]}}, "values": {"volume_Å3_per_atom": 14.07, "density_g_per_cm3": 7.12, "formation_energy_eV_per_atom": -2.807, "cohesive_energy_eV_per_atom": 5.76, "band_gap_eV": 3.5, "least_direct_gap_eV": 3.5, "magnetic_order": "none"}, "measured": ["Measured at 295 K: a = 5.940 Å, b = 8.216 Å and c = 5.723 Å (Park et al., Acta Crystallographica C, 2003; COD 2013696). The relaxed volume is 0.7% larger. In the measured cell, the relaxed fractional coordinates put every atom within 0.10 Å of its measured place."], "notes_on_the_results": {"notes": ["Relaxed LaInO₃: space group Pnma, 20 atoms in the primitive cell, 14.07 Å³ per atom, 7.12 g/cm³", "Neighbours: La has 8 O at 2.38 to 2.96 Å [1 more O at 3.48 Å]. In has 6 O (2 at 2.16, 2 at 2.17 and 2 at 2.18 Å) [InO₆ octahedron]. O1 has 2 In at 2.18 Å and 2 La at 2.38 and 2.50 Å. O2 has 2 In at 2.16 and 2.17 Å (145° apart) and 3 La (1 at 2.40, 1 at 2.72 and 1 at 2.96 Å). The shortest La–In distance is 3.37 Å.", "Formation energy: −2.807 eV per atom, from double hcp La (space group P6_3/mmc), tetragonal In (space group I4/mmm) and O₂ molecules.", "Magnetism: no moments survive from a start with parallel spins.", "Band gap (r²SCAN): 3.50 eV, direct, at Γ."]}, "run_times": {"this_calculation": ["VASP, r²SCAN single point, 2 runs (20 atoms): 14 min (24 k-points, spin-polarised, light settings) and 18 min (72 k-points) on 4 vCPUs (AMD EPYC).", "The learned potential PET-OMat, finite-difference Hessian to precondition DFT's relaxation (20 atoms): 11 s on 4 vCPUs (AMD EPYC).", "VASP, r²SCAN relaxation (20 atoms, 24 k-points, 2 steps): 7.7 min on 16 vCPUs (Intel Xeon).", "VASP, r²SCAN single point with band energies (20 atoms, 36 k-points, bands at 76 k-points): 21 min on 16 vCPUs (Intel Xeon).", "Together these used 9.9 vCPU-hours."]}}